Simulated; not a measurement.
{"formula": "N2H4·H2O", "space_group": "P3_121", "property": "spin–orbit splittings at the band edges", "method": {"name": "r²SCAN with spin–orbit coupling", "program": "dft", "known_error": "In our tests on 11 semiconductors with no atom heavier than tellurium, r²SCAN's split-off energies were typically 5% under the measured ones (in Carrier and Wei, arXiv:cond-mat/0403409), while its gaps are usually too narrow, and its spin splittings have had only one test against measurement (Sakano et al., arXiv:1205.3005)."}, "notes": ["The bands, and so the gap, were made self-consistent with spin–orbit coupling, with no atom moved.", "The remaining notes are on the crystal's structure and ground state.", "In a crystal of molecules, the gap in r²SCAN+rVV10 was typically 35 to 45% narrower than by G₀W₀ in our tests."], "structure": {"cell": {"a": 4.775, "c": 10.586}, "sites": [["O", "3a", 0.272, 0, "1/3"], ["N", "6c", 0.1661, 0.4116, 0.188], ["H", "6c", 0.075, 0.8525, 0.384], ["H", "6c", 0.1556, 0.6907, 0.777], ["H", "6c", 0.2196, 0.6273, 0.2289]], "relaxed_in": "r²SCAN+rVV10", "starting_structure": "a calculated one from the Materials Cloud three-dimensional crystals database, as copied in the data set Massive Atomic Diversity"}, "values": {"r²SCAN_gap_without_the_coupling_eV": 5.21, "r²SCAN_gap_with_the_coupling_eV": 5.21, "valence_top_at": "L", "conduction_bottom_at": "Γ", "valence_spin_splitting_meV": 0, "valence_spin_splitting_coefficient_α_eV_Å": "under 0.05", "conduction_spin_splitting_meV": 0, "conduction_spin_splitting_coefficient_α_eV_Å": "under 0.05"}, "ground_state": {"method": "r²SCAN+rVV10", "program": "dft", "energy_above_hull_meV_per_atom": 141, "magnetic_order": "none"}, "notes_on_the_results": {"notes": ["Without the coupling, neither edge is a threefold level that lies clear of the other bands, so no split-off energy is given.", "Spins at the valence edge: the band's two branches lie within 1 meV of each other. Near L they have no splitting that is linear in k, or one with a coefficient under 0.05 eV Å. The fit gives about 0.007, which is too small to be resolved here.", "Spins at the conduction edge: the band's two branches lie within 1 meV of each other. Near Γ they have no splitting that is linear in k, or one with a coefficient under 0.05 eV Å."]}, "run_times": {"this_property": ["r²SCAN single point (27 atoms, 75 k-points): 6 s on 4 vCPUs (AMD EPYC).", "r²SCAN single point (27 atoms, 243 k-points): 5 s on 16 vCPUs (AMD EPYC).", "r²SCAN single point with band energies (27 atoms, 75 k-points, bands at 52 k-points): 9 s on 16 vCPUs (AMD EPYC).", "r²SCAN single point with band energies, 2 runs (27 atoms, 75 k-points): 11 s (bands at 11 k-points) and 13 s (bands at 19 k-points) on 4 vCPUs (AMD EPYC).", "r²SCAN+SOC single point with band energies (27 atoms, 75 k-points, with a search for the band edges over many further k-points): 13 s on 16 vCPUs (AMD EPYC).", "Together these used 9.2 vCPU-minutes."]}}